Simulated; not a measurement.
{"formula": "YSeF", "space_group": "Cmcm", "property": "spin–orbit splittings at the band edges", "method": {"name": "r²SCAN with spin–orbit coupling", "program": "dft", "known_error": "In our tests on 11 semiconductors with no atom heavier than tellurium, r²SCAN's split-off energies were typically 5% under the measured ones (in Carrier and Wei, arXiv:cond-mat/0403409), while its gaps are usually too narrow, and its spin splittings have had only one test against measurement (Sakano et al., arXiv:1205.3005)."}, "notes": ["The bands, and so the gap, were made self-consistent with spin–orbit coupling, with no atom moved.", "The crystal has an inversion, which with time reversal keeps every level twofold, so no band's spins are split.", "Coordinates of k are in the reciprocal axes of the conventional cell.", "The remaining notes are on the crystal's structure and ground state.", "The gap in r²SCAN is typically 20 to 30% too narrow, by our tests."], "caution": "Some of these results are doubtful; see the notes after them.", "structure": {"cell": {"a": 5.604, "b": 11.467, "c": 4.092}, "sites": [["Y", "4c", 0, 0.1457, 0.25], ["Se", "4c", 0, 0.6685, 0.25], ["F", "4c", 0, 0.9425, 0.25]], "relaxed_in": "r²SCAN", "starting_structure": "a calculated one from the Materials Project"}, "values": {"r²SCAN_gap_without_the_coupling_eV": 2.84, "r²SCAN_gap_with_the_coupling_eV": 2.8, "valence_top_at": "Γ", "conduction_bottom_at": "near k = (0, 1, 0.41)", "valence_spin_splitting_meV": 0, "valence_spin_splitting_coefficient_α_eV_Å": 0, "conduction_spin_splitting_meV": 0, "conduction_spin_splitting_coefficient_α_eV_Å": 0}, "ground_state": {"method": "r²SCAN", "program": "dft", "energy_above_hull_meV_per_atom": 12, "magnetic_order": "none"}, "notes_on_the_results": {"notes": ["Without the coupling, the valence edge at Γ has three levels within 571 meV. With it, the second pair of levels there lies 444 meV lower than the first, and the third 741 meV lower. The closest fit to one threefold level has a split-off energy of 364 meV. That doesn't count as a value, since levels so far apart may be unrelated, and fit by chance.", "Without the coupling, the conduction edge isn't a threefold level that lies clear of the other bands, so it gets no split-off energy.", "The remaining notes are on the crystal's structure and ground state.", "The crystal's relaxation began in space group Pnma with 12 atoms in the primitive cell, and ended within 0.03 Å of the higher symmetry of space group Cmcm."]}, "run_times": {"this_property": ["r²SCAN+SOC single point with band energies (6 atoms, 64 k-points, with a search for the band edges over many further k-points): 12 s on 16 vCPUs (AMD EPYC)."]}}